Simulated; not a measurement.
{"series": "Pairs of Ga on a site of As with a defect on a site of As in zinc-blende GaAs, at the charge -2", "what_changes": "the partner", "about": "These values are gathered from the members' own records, and the series may have further members that aren't given here. A pair of members is compared in the methods that have both. The methods disagree on it if two put it in opposite orders, each by more than any stated margin, and it's otherwise too close to tell if one is within that margin. Signs are counted likewise. A percentage is null where the mean size is within the margin. Agreement between methods doesn't show that they're right.", "quantities": [{"quantity": "the relaxation volume with the Fermi level tied to the valence band's edge, in Å³", "methods_and_checks": ["Plane-wave PAW DFT, from supercells' stresses, with each method on its own lattice. Against measurements, and as a share of their mean size, HSE06 missed the volumes of 12 dopants in Si, Ge, GaAs and diamond by 20% on average, the pressure shifts of 16 levels in Si, Ge, GaAs and InP by 19%, and the traceless dipoles of 6 defects in Si and diamond by 26%, with every clear sign right. Most of those levels' shifts are largely the band's own. No other host was checked, and so no oxide or nitride."], "members": [{"member": "Ga on a site of As", "HSE06": 7.6, "DD-r²SCAN": 6.6, "r²SCAN": 6.2, "HSEsol": 5.5}, {"member": "N on a site of As", "HSE06": -23.0, "DD-r²SCAN": -23.2, "r²SCAN": -23.4}], "agreement": {"margin": 0.7, "all methods": {"on_each_member's_sign": {"agree": 2, "disagree": 0}, "on_each_pair's_order": {"agree": 1, "disagree": 0}}, "DD-r²SCAN against HSE06": {"on_each_member's_sign": {"agree": 2, "disagree": 0}, "on_each_pair's_order": {"agree": 1, "disagree": 0}, "mean_difference": -0.6, "mean_absolute_difference_as_percent_of_the_mean_size": 3.9, "mean_absolute_difference_in_changes_between_members_as_percent_of_their_mean_size": 2.6}, "r²SCAN against HSE06": {"on_each_member's_sign": {"agree": 2, "disagree": 0}, "on_each_pair's_order": {"agree": 1, "disagree": 0}, "mean_difference": -0.9, "mean_absolute_difference_as_percent_of_the_mean_size": 5.9, "mean_absolute_difference_in_changes_between_members_as_percent_of_their_mean_size": 3.3}}}]}